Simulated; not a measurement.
{"material": "P6/mmm YSi₂(10-10) on C2 Ni₅Ge₃(100)", "family": "joints between two conductors", "design": {"substrate": "Ni5Ge3", "film": "YSi2 P6/mmm", "fit": 1}, "method": "One abrupt interface between two stoichiometric slabs in vacuum, at 0 K, with the film strained to the substrate. Indices are on the axes of each space group's standard setting. Each crystal was relaxed beforehand in r²SCAN+rVV10 in VASP. The learned potential PET-MAD ranked its faces and endings, and with D3 chose the arrangement, and but for magnetic metals and some other magnets set the film's thinning and inner displacements and each slab's far face, which DFT holds as they are. r²SCAN+rVV10 in our DFT code (PAW, 480 eV, dipole correction) relaxed up to 6 Å on each side of the interface, and the same atoms of each slab alone, for up to three pairs of endings. The values are those of the pair with the highest work of separation less the cost of its two cuts, which is the potential's less what the bare slabs gain in DFT.", "check_against_measurements": {"summary": "The works were compared with published values for 30 pairs. The 6 pairs of solid elements, whose values rest on estimated surface energies, were 0.27 J/m² off (root mean square), but the 24 of a metal on a carbide, nitride or boride, mostly measured as liquid drops and then raised by 28% (the median by which the solid metals' calculated surface energies exceed their liquids' measured surface tensions), were 1.3 J/m² too high on average, and their differences hardly beat predicting none (1.15 against 1.26 J/m²). The work functions of 41 faces, nearly all of elements, were 0.31 eV off, and 0.11 eV too low on average. Works between other compounds, and the distance, are unchecked. About a fifth of the library was added after this comparison: most of its magnets, ordered alloys and semimetals, every crystal of over 24 atoms, and those with Pr, Nd or a noble gas.", "properties": {"work of separation": {"bar": "missed, with an error in a change of 1.18 J/m², against a bar of 0.45 and 1.44 for predicting no change", "least_change_taken_as_resolved": "1.45 J/m²"}, "contact potential": {"bar": "missed, with an error in a change of 0.41 eV, against a bar of 0.30 and 0.82 for predicting no change", "least_change_taken_as_resolved": "0.45 eV"}}}, "warnings": ["Nothing tests how far the two crystals would react in time, or whether this interface could be grown. Other faces, endings or oxygen contents can give very different values."], "caution": "Some of these results are doubtful; see the notes after them.", "substrate": {"formula": "Ni5Ge3", "space_group": "C2", "lattice_lengths_A": [10.693, 6.659, 6.286], "face": "(100)", "cells_in_the_ending": 1, "outer_planes_before_relaxing": "Ni₂, Ni₂Ge₂ at 0.8 Å, Ni₂ at 1.6 Å, Ni₂Ge₂ at 2.4 Å", "on_the_relaxed_bare_face": "each element's outermost atom lies at a depth of 0.0 Å for Ni and 0.3 Å for Ge", "bare_work_function_eV": 4.83}, "film": {"formula": "YSi2", "space_group": "P6/mmm", "lattice_lengths_A": [4.067, 4.067, 3.975], "face": "(10-10)", "cells_in_the_ending": 1, "outer_planes_before_relaxing": "Si, Y at 1.2 Å, Si at 2.3 Å", "on_the_relaxed_bare_face": "each element's outermost atom lies at a depth of 0.0 Å for Si and 1.1 Å for Y", "note": "The lattice lengths are the unstrained crystal's, and the bare levels the strained film's.", "bare_work_function_eV": 4.69}, "fit": "5 cells of YSi₂(10-10) on 2 of Ni₅Ge₃(100), with [2-423] along [01-1], in 83.7 Å² and 156 atoms; the film is strained by +3.9% and −0.3% in the plane and −2.0% along its normal", "values": {"work_of_separation_J_per_m2": 3.36, "shortest_distance_across_A": 2.2, "contact_potential_eV": -0.15}, "standard_errors": {}, "definitions": {"work_of_separation_J_per_m2": "The energy to part the interface into two relaxed slabs, with the film still strained.", "shortest_distance_across_A": "The shortest distance between an atom of the substrate and one of the film.", "contact_potential_eV": "The film's work function less the substrate's, on the bare faces that join."}, "search": ["the learned potential PET-MAD, with D3's dispersion, relaxed 48 placings of 3 pairs of endings, and has a work of separation of 3.56 J/m² for this one", "Ni₅Ge₃ ends, before relaxing and in one cell of its face, in Ni₂, Ni₂Ge₂ at 0.8 Å, Ni₂ at 1.6 Å, Ni₂Ge₂ at 2.4 Å", "YSi₂ ends, before relaxing and in one cell of its face, in Si, Y at 1.2 Å, Si at 2.3 Å"], "other_endings": ["in the same DFT with Ni₅Ge₃ ending in Ge, Ni₂ at 0.7 Å, Ni₂Ge₂ at 1.5 Å, Ni₂ at 2.3 Å (the cut goes through a plane of Ge₂, and leaves it partly filled, with Ge), which ranks 0.63 J/m² behind: contact potential −0.18 eV and work of separation 2.66 J/m², with a bare work function of 4.87 eV for Ni₅Ge₃ and Si–Ni nearest across (its joined cell's furthest atom, of Si, moved 1.84 Å; less sure, for a rearranged joined cell)", "in the same DFT with Ni₅Ge₃ ending in Ge₂, Ni₂ at 0.7 Å, Ni₂Ge₂ at 1.5 Å, Ni₂ at 2.3 Å, which ranks 1.39 J/m² behind: contact potential −0.22 eV and work of separation 1.96 J/m², with a bare work function of 4.91 eV for Ni₅Ge₃ and Si–Ni nearest across (its joined cell's furthest atom, of Si, moved 0.82 Å)"], "bonding": "shortest distance across 2.20 Å (Si–Ni, the film's atom first); contacts within 1.17 times their covalent radii and 0.7 Å of both atoms' shortest: Si–Ni 22.7 per nm² at 2.20–2.66 Å, Si–Ge 3.6 per nm² at 2.47–2.66 Å, Y–Ni 4.8 per nm² at 2.81–2.89 Å, Y–Ge 2.4 per nm² at 3.18–3.27 Å", "structure": {"cell_A": [[6.286, 6.658, 0.0], [-6.286, 6.658, 0.0], [0.0, 0.0, 40.32]], "symbols": "Ge Ge Ni Ni Ge Ge Ni Ni Ni Ni Ni Ni Ge Ge Ni Ni Ge Ge Ni Ni Ge Ge Ni Ni Ni Ni Ni Ni Ge Ge Ni Ni Ge Ge Ni Ni Ge Ge Ni Ni Ni Ni Ni Ni Ge Ge Ni Ni Ge Ge Ni Ni Ge Ge Ni Ni Ni Ni Ni Ni Ge Ge Ni Ni Ge Ge Ni Ni Ge Ge Ni Ni Ni Ni Ni Ni Ge Ge Ni Ni Ge Ge Ni Ni Ge Ge Ni Ni Ni Ni Ni Ni Ge Ge Ni Ni Si Y Si Si Y Si Si Y Si Si Y Si Si Y Si Si Y Si Si Y Si Si Y Si Si Y Si Si Y Si Si Y Si Si Y Si Si Y Si Si Y Si Si Y Si Si Y Si Si Y Si Si Y Si Si Y Si Si Y Si", "substrate_atoms": 96, "positions_from_the_learned_potential_A": [[-2.0, 8.86, 6.88], [-5.14, 7.62, 6.88], [2.17, 3.14, 7.47], [5.32, 6.69, 7.47], [3.4, 5.17, 7.81], [0.26, 4.66, 7.84], [-3.23, 7.43, 8.26], [-0.09, 2.39, 8.24], [-2.31, 9.77, 9.19], [0.83, 6.72, 9.19], [5.05, 5.37, 9.63], [1.95, 4.48, 9.63], [-1.3, 7.74, 9.84], [1.84, 2.1, 9.84], [-0.24, 9.86, 10.6], [2.88, 6.66, 10.62], [0.79, 5.6, 11.31], [3.93, 4.22, 11.31], [4.98, 6.64, 11.96], [1.83, 3.22, 11.97], [-0.26, 8.69, 12.66], [-3.4, 7.81, 12.68], [-0.39, 11.01, 12.87], [2.79, 5.49, 12.87], [0.6, 6.58, 13.57], [-2.56, 9.91, 13.59], [1.53, 2.16, 14.29], [-1.57, 7.68, 14.29], [1.45, 4.48, 14.51], [4.61, 5.36, 14.49], [2.52, 6.5, 15.16], [-0.63, 9.96, 15.14], [-2.79, 8.98, 15.83], [0.38, 0.85, 15.8], [1.42, 3.29, 16.6], [4.57, 6.42, 16.57], [2.55, 5.37, 17.39], [-0.77, 11.06, 17.38], [-3.56, 7.59, 17.55], [-0.86, 8.72, 17.28], [-2.87, 9.96, 18.11], [0.29, 6.57, 18.03], [3.57, 4.82, 20.1], [1.24, 4.33, 18.99], [-1.78, 7.63, 19.1], [1.15, 2.07, 18.75], [-0.87, 9.82, 19.61], [2.14, 6.79, 19.63], [-2.0, 2.2, 6.88], [1.15, 7.62, 6.88], [2.17, 9.8, 7.47], [-0.97, 6.69, 7.47], [-2.88, 5.17, 7.81], [0.26, 11.31, 7.84], [3.06, 7.43, 8.26], [-0.09, 9.05, 8.24], [-2.31, 3.11, 9.19], [-5.46, 6.72, 9.19], [-1.23, 5.37, 9.63], [1.95, 11.14, 9.63], [4.99, 7.74, 9.84], [1.84, 8.76, 9.84], [-0.24, 3.2, 10.6], [-3.4, 6.66, 10.62], [0.79, 12.26, 11.31], [-2.35, 4.22, 11.31], [-1.3, 6.64, 11.96], [1.83, 9.88, 11.97], [-0.26, 2.03, 12.66], [2.88, 7.81, 12.68], [-0.39, 4.35, 12.87], [-3.5, 5.49, 12.87], [-5.69, 6.58, 13.57], [-2.56, 3.25, 13.59], [1.53, 8.82, 14.29], [4.71, 7.68, 14.29], [1.46, 11.15, 14.54], [-1.69, 5.36, 14.47], [-3.76, 6.59, 15.19], [-0.64, 3.36, 15.23], [3.52, 9.02, 15.8], [0.41, 7.45, 15.83], [1.36, 9.94, 16.64], [-1.66, 6.33, 16.56], [-3.81, 5.33, 17.24], [-0.7, 4.4, 17.57], [2.43, 7.7, 17.32], [-0.84, 2.03, 17.35], [-2.84, 3.34, 18.04], [-5.92, 6.46, 17.92], [-0.78, 5.46, 19.95], [1.39, 11.09, 19.12], [4.26, 7.48, 18.98], [1.15, 8.78, 18.98], [-0.98, 2.86, 19.73], [-4.44, 6.81, 19.9], [-1.79, 8.51, 33.44], [0.72, 9.84, 32.38], [-0.54, 12.5, 31.17], [-1.16, 10.5, 30.02], [1.35, 11.84, 28.82], [-1.17, 10.51, 27.7], [-1.79, 8.51, 26.59], [0.73, 9.87, 25.46], [-0.72, 12.11, 24.13], [-1.24, 10.68, 21.69], [-4.88, 5.24, 22.22], [-0.43, 12.22, 19.92], [-3.05, 4.51, 33.44], [-0.54, 5.85, 32.38], [-1.8, 8.51, 31.17], [-2.42, 6.51, 30.02], [0.09, 7.85, 28.82], [-2.43, 6.51, 27.7], [-3.05, 4.52, 26.59], [-0.53, 5.84, 25.49], [-1.59, 9.37, 23.76], [-2.29, 6.92, 23.36], [0.11, 7.9, 21.85], [-2.49, 6.39, 21.09], [1.98, 7.18, 33.44], [4.49, 8.51, 32.38], [-3.06, 4.51, 31.17], [2.61, 9.17, 30.02], [-1.17, 3.85, 28.82], [2.6, 9.18, 27.7], [1.98, 7.18, 26.59], [4.47, 8.55, 25.44], [-3.01, 4.56, 24.29], [2.59, 9.29, 22.98], [-1.05, 3.89, 22.33], [-2.89, 4.17, 20.16], [0.72, 3.18, 33.44], [3.23, 4.52, 32.38], [1.97, 7.18, 31.17], [1.35, 5.18, 30.02], [3.86, 6.51, 28.82], [1.35, 5.18, 27.7], [0.72, 3.18, 26.59], [3.23, 4.54, 25.52], [1.9, 7.36, 24.27], [1.43, 5.24, 23.3], [3.84, 6.75, 22.11], [1.34, 5.26, 20.98], [-0.54, 12.5, 33.44], [-4.31, 7.18, 32.38], [0.72, 3.18, 31.17], [0.09, 1.18, 30.02], [-3.68, 9.18, 28.82], [0.09, 1.19, 27.7], [-0.54, 12.51, 26.59], [-4.29, 7.16, 25.49], [0.89, 3.12, 24.28], [0.08, 1.07, 23.32], [-3.7, 9.17, 21.7], [0.05, 1.18, 20.97]], "relaxed_positions_A": [[-2.0, 8.86, 6.88], [-5.14, 7.62, 6.88], [2.17, 3.14, 7.47], [5.32, 6.69, 7.47], [3.4, 5.17, 7.81], [0.26, 4.66, 7.84], [-3.23, 7.43, 8.26], [-0.09, 2.39, 8.24], [-2.31, 9.77, 9.19], [0.83, 6.72, 9.19], [5.05, 5.37, 9.63], [1.95, 4.48, 9.63], [-1.3, 7.74, 9.84], [1.84, 2.1, 9.84], [-0.24, 9.86, 10.6], [2.88, 6.66, 10.62], [0.79, 5.6, 11.31], [3.93, 4.22, 11.31], [4.98, 6.64, 11.96], [1.83, 3.22, 11.97], [-0.26, 8.69, 12.66], [-3.4, 7.81, 12.68], [-0.39, 11.01, 12.87], [2.79, 5.49, 12.87], [0.6, 6.58, 13.57], [-2.56, 9.91, 13.59], [1.53, 2.16, 14.29], [-1.57, 7.68, 14.29], [1.43, 4.47, 14.51], [4.59, 5.36, 14.48], [2.51, 6.5, 15.17], [-0.64, 9.97, 15.15], [-2.78, 8.96, 15.85], [0.39, 0.86, 15.82], [1.41, 3.26, 16.59], [4.56, 6.46, 16.55], [2.57, 5.36, 17.38], [-0.79, 11.09, 17.37], [-3.65, 7.58, 17.54], [-0.81, 8.75, 17.31], [-2.89, 9.92, 18.11], [0.26, 6.57, 18.03], [3.54, 4.75, 20.11], [1.21, 4.37, 18.96], [-1.83, 7.62, 19.07], [1.16, 2.11, 18.81], [-0.87, 9.82, 19.61], [2.13, 6.75, 19.63], [-2.0, 2.2, 6.88], [1.15, 7.62, 6.88], [2.17, 9.8, 7.47], [-0.97, 6.69, 7.47], [-2.88, 5.17, 7.81], [0.26, 11.31, 7.84], [3.06, 7.43, 8.26], [-0.09, 9.05, 8.24], [-2.31, 3.11, 9.19], [-5.46, 6.72, 9.19], [-1.23, 5.37, 9.63], [1.95, 11.14, 9.63], [4.99, 7.74, 9.84], [1.84, 8.76, 9.84], [-0.24, 3.2, 10.6], [-3.4, 6.66, 10.62], [0.79, 12.26, 11.31], [-2.35, 4.22, 11.31], [-1.3, 6.64, 11.96], [1.83, 9.88, 11.97], [-0.26, 2.03, 12.66], [2.88, 7.81, 12.68], [-0.39, 4.35, 12.87], [-3.5, 5.49, 12.87], [-5.69, 6.58, 13.57], [-2.56, 3.25, 13.59], [1.53, 8.82, 14.29], [4.71, 7.68, 14.29], [1.44, 11.14, 14.52], [-1.7, 5.36, 14.47], [-3.77, 6.57, 15.19], [-0.66, 3.36, 15.24], [3.52, 8.98, 15.82], [0.4, 7.45, 15.83], [1.36, 9.96, 16.63], [-1.69, 6.38, 16.57], [-3.8, 5.32, 17.26], [-0.75, 4.42, 17.56], [2.39, 7.69, 17.34], [-0.84, 2.06, 17.39], [-2.88, 3.3, 18.09], [-5.98, 6.48, 17.98], [-0.8, 5.47, 19.94], [1.35, 11.1, 19.12], [4.25, 7.47, 19.0], [1.15, 8.76, 19.04], [-1.0, 2.85, 19.75], [-4.41, 6.83, 19.93], [-1.79, 8.52, 33.5], [0.72, 9.85, 32.44], [-0.54, 12.51, 31.23], [-1.16, 10.51, 30.08], [1.35, 11.85, 28.88], [-1.17, 10.52, 27.76], [-1.79, 8.52, 26.65], [0.74, 9.86, 25.52], [-0.66, 12.28, 24.3], [-1.25, 10.63, 21.67], [-4.9, 5.26, 22.27], [-0.46, 12.22, 19.97], [-3.05, 4.52, 33.5], [-0.54, 5.86, 32.44], [-1.8, 8.52, 31.23], [-2.42, 6.52, 30.08], [0.09, 7.85, 28.88], [-2.42, 6.52, 27.76], [-3.05, 4.53, 26.65], [-0.52, 5.85, 25.52], [-1.54, 9.39, 23.76], [-2.28, 6.96, 23.42], [0.15, 7.85, 21.92], [-2.48, 6.43, 21.13], [1.98, 7.19, 33.5], [4.49, 8.52, 32.44], [-3.05, 4.52, 31.23], [2.61, 9.18, 30.08], [-1.17, 3.86, 28.88], [2.6, 9.19, 27.76], [1.98, 7.19, 26.65], [4.48, 8.53, 25.51], [-3.02, 4.58, 24.35], [2.6, 9.29, 23.04], [-1.08, 3.91, 22.36], [-2.91, 4.23, 20.17], [0.72, 3.19, 33.5], [3.23, 4.53, 32.44], [1.97, 7.19, 31.23], [1.35, 5.18, 30.08], [3.86, 6.52, 28.88], [1.35, 5.19, 27.76], [0.72, 3.19, 26.65], [3.22, 4.55, 25.54], [1.94, 7.36, 24.34], [1.41, 5.27, 23.32], [3.84, 6.7, 22.15], [1.34, 5.23, 21.0], [-0.54, 12.51, 33.5], [-4.31, 7.19, 32.44], [0.72, 3.19, 31.23], [0.1, 1.19, 30.08], [-3.68, 9.19, 28.88], [0.09, 1.2, 27.76], [-0.54, 12.52, 26.65], [-4.3, 7.18, 25.55], [0.85, 3.16, 24.35], [0.09, 1.13, 23.36], [-3.74, 9.17, 21.87], [0.03, 1.19, 21.01]], "largest_force_eV_per_A": 0.025}, "notes_on_the_results": {"warnings": ["The joined cell has rearranged, moving an atom of Ni in Ni₅Ge₃ by 1.6 Å and an atom of Si in YSi₂ by 2.0 Å, and another search could end elsewhere."]}, "run_times": ["structure search with the learned potential PET-MAD and D3 (156 atoms): 429 s on 16 vCPUs (Intel Xeon).", "r²SCAN+rVV10 relaxation of a slab in our DFT code, 7 runs (60 to 156 atoms): 42 to 324 s each on 16 vCPUs (AMD EPYC, Intel Xeon).", "r²SCAN+rVV10 single point of a slab in our DFT code, 7 runs (60 to 156 atoms): 43 to 519 s each on 16 vCPUs (AMD EPYC)."]}